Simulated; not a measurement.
{"formula": "Fe2Pd8Al", "space_group": "C2/m", "property": "relaxed structure and formation energy", "method": {"name": "r²SCAN", "program": "dft", "known_error": "On magnetic metals in our tests, it missed measured formation enthalpies by 0.08 eV per atom and volumes by 2% on average. Its competing phases and elements may have used any of our builds. Put on one zero, their energies agreed within 0.13 meV per atom in nine of ten, but about one magnetic run in fifty ended in another state."}, "notes": ["A learned potential took the relaxation's first steps, and DFT finished it. No distortion of lower symmetry was looked for, except any that an order of spins or orbitals brings, so the crystal may be unstable against one.", "The hull is built from a list of measured and predicted phases of these elements, in the same method. Most of those were relaxed by a learned potential and then loosely by DFT, which in a few left the potential's cell as it was.", "In our tests the cohesive energies of 22 transition metals missed by 0.4 eV per atom on average, and a compound carries its elements' errors in proportion.", "The states at the Fermi level are averaged over about 0.1 eV.", "A label such as Pd1 counts that element's sites, in the structure's order.", "The formation energy is relative to ferromagnetic bcc Fe, fcc Pd (ferromagnetic in r²SCAN, unlike the real metal; the moments lower that metal by about 10 meV per Pd atom) and fcc Al.", "Our list of phases has no other structure of this formula, so none was compared.", "r²SCAN puts the magnetic metals Cr, Fe and Co too low in energy beside many of their compounds, so one that has been made can seem unstable, most of all where that element is among its competing phases. In our tests, the formation energies of CoSb, Co₂P, Zr₂Co, HfCo₂, FeGe, FeSi and Cr₃Si lay about 0.1 to 0.2 eV per atom above measured ones, but those of Pt's alloys with Cr or Fe (CrPt₃, FePt, FePt₃ and Fe₃Pt) lay about as far below.", "r²SCAN can give a metal moments that are too large, or that the real one lacks, and can choose the wrong order."], "values": {"formation_energy_eV_per_atom": -0.312, "energy_above_hull_meV_per_atom": 29, "cohesive_energy_eV_per_atom": 4.47, "band_gap_eV": 0.0, "states_at_fermi_level_per_eV_per_atom": 0.5, "unenhanced_sommerfeld_coefficient_mJ_per_K2_per_mol_of_atoms": 1.17, "density_g_per_cm3": 10.36, "volume_Å3_per_atom": 14.42, "magnetic_order": "ferromagnetic", "kind_of_order_is_decided_in_this_method": true, "net_moment_μB_per_formula_unit": 8.25, "dimensions_of_bonding": 3, "is_polar": false, "nearest_neighbours_Å": {"Fe–Pd": 2.58, "Pd–Al": 2.6}, "neighbours": {"Fe": "10 Pd at 2.58 to 2.75 Å and 2 Fe at 2.94 Å [cuboctahedron]", "Pd1": "3 Fe (2 at 2.66 and 1 at 2.72 Å), 8 Pd at 2.71 to 2.87 Å and 1 Al at 2.74 Å [cuboctahedron]", "Pd2": "3 Fe (1 at 2.58 and 2 at 2.75 Å), 1 Al at 2.60 Å and 8 Pd at 2.69 to 2.79 Å [cuboctahedron]", "Pd3": "3 Fe (1 at 2.60 and 2 at 2.66 Å), 7 Pd at 2.69 to 2.81 Å and 2 Al at 2.88 Å [cuboctahedron]", "Pd4": "1 Fe at 2.65 Å, 2 Al at 2.70 Å and 9 Pd at 2.72 to 2.85 Å [cuboctahedron]", "Al": "12 Pd at 2.60 to 2.88 Å [cuboctahedron]"}, "shortest_distances_of_other_pairs_Å": {"Fe–Al": 3.84, "Al–Al": 3.98}, "lowest_mixture_of_other_formulas": [{"formula": "Fe2Pd7", "space_group": "Fmmm", "share_of_atoms": 0.545, "formation_energy_eV_per_atom": -0.157, "structure_is_by_analogy": true}, {"formula": "Pd2Al", "space_group": "Pnma", "share_of_atoms": 0.273, "formation_energy_eV_per_atom": -0.828, "structure_is_from": "the Materials Project"}, {"formula": "FePd2", "space_group": "I4/mmm", "share_of_atoms": 0.182, "formation_energy_eV_per_atom": -0.161, "structure_is_from": "Alexandria"}], "energy_above_that_mixture_meV_per_atom": 29}, "structure": {"cell": {"a": 13.69, "b": 3.982, "c": 6.039, "beta": 105.45}, "sites": [["Fe", "4i", 0.2785, 0, 0.3499], ["Pd", "4i", 0.0986, 0, 0.4596], ["Pd", "4i", 0.1777, 0, 0.9229], ["Pd", "4i", 0.3514, 0, 0.7936], ["Pd", "4i", 0.4579, 0, 0.2612], ["Al", "2a", 0, 0, 0]], "relaxed_in": "r²SCAN", "before_relaxation": {"source": "a calculated one from the Alexandria database", "space_group": "C2/m", "cell": {"a": 13.874, "b": 3.973, "c": 6.095, "beta": 105.06}, "sites": [["Fe", "4i", 0.277, 0, 0.3526], ["Pd", "4i", 0.0981, 0, 0.4593], ["Pd", "4i", 0.1786, 0, 0.9194], ["Pd", "4i", 0.3534, 0, 0.7978], ["Pd", "4i", 0.4575, 0, 0.2619], ["Al", "2a", 0, 0, 0]]}}, "run_times": {"relaxation_and_ground_state": ["The learned potential PET-OMat, first guess at the structure, which DFT may not use (11 atoms): 7 s on 4 vCPUs (AMD EPYC).", "r²SCAN single point, 2 runs (11 atoms): 21 s (72 k-points, spin-polarised) and 21 s (336 k-points, light settings) on 4 vCPUs (AMD EPYC).", "r²SCAN single point, 20 runs (spin-polarised): from 13 s (11 atoms, 288 k-points, light settings) to 99 s (44 atoms, 160 k-points) on 16 vCPUs (AMD EPYC), summing to 10 min.", "r²SCAN relaxation, 3 runs (spin-polarised): from 22 s (11 atoms, 240 k-points, 5 steps) to 3.0 min (44 atoms, 160 k-points, 4 steps) on 16 vCPUs (AMD EPYC), summing to 3.9 min.", "r²SCAN single point with band energies (11 atoms, 640 k-points, bands at 404 k-points, spin-polarised): 42 s on 16 vCPUs (AMD EPYC).", "Together these used 4.0 vCPU-hours."]}}